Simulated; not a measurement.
{"formula": "CrTaNbO6", "space_group": "P4_2nm", "property": "magnetocrystalline anisotropy and orbital moments", "method": {"name": "r²SCAN with spin–orbit coupling, by second variation with a local stand-in for r²SCAN's exchange–correlation kernel in the spins' response", "program": "dft", "known_error": "Our tests hardly cover such a crystal, and so don't give its error."}, "notes": ["These values belong to the calculated collinear order, which may well not be the real one, and another order would have others.", "Orbital moments are means over a site's atoms, within atomic spheres, in second variation, and positive where parallel to the atom's spin.", "With 4d and 5d ions we have set three insulators against measurements, whose sizes are uncertain by a factor of two or three. For SrRu₂O₆ and NaOsO₃ r²SCAN gave the measured easy axis, but a smaller size, by up to about five times, or fifteen with canting left out. For (NH₄)₂ReF₆, with rubidium standing in for its ammonium, it gave about twice the size that a powder's susceptibility suggests, and the other sign.", "The finest k-mesh has 288 points, with 218 empty bands and a smearing of 0.05 eV.", "The anisotropy is for 0 K, and includes the dipolar energy. We haven't tested the orbital moments against measurements.", "The remaining notes are on the crystal's structure and ground state.", "r²SCAN+U can choose the wrong magnetic order, or give one to a crystal that really has none."], "caution": "Some of these results are doubtful; see the notes after them.", "values": {"anisotropy_constant_MJ_per_m3": 0.15, "anisotropy_energy_meV_per_magnetic_atom": 0.047, "easy_axis": "c", "hard_axis": "[1 −1 0]", "direction_is_clear_of_the_known_error": false, "orbital_moments_μB": {"spins along c": {"Cr": -0.033, "Ta": -0.02, "Nb": -0.026}, "spins along [110]": {"Cr": -0.029, "Ta": -0.014, "Nb": -0.028}}}, "structure": {"cell": {"a": 4.692, "c": 9.154}, "sites": [["Cr", "2a", 0, 0, 0], ["Ta", "2a", 0, 0, 0.3391], ["Nb", "2a", 0, 0, 0.6646], ["O", "4c", 0.2031, 0.2031, 0.4954], ["O", "4c", 0.1969, 0.1969, 0.1686], ["O", "4c", 0.1995, 0.1995, 0.8368]], "relaxed_in": "r²SCAN+U (U = 1 eV on Cr)", "starting_structure": "a calculated one from the Alexandria database"}, "ground_state": {"method": "r²SCAN+U", "program": "dft", "energy_above_hull_meV_per_atom": 16, "magnetic_order": "antiferromagnetic", "kind_of_order_is_decided_in_this_method": false}, "notes_on_the_results": {"notes": ["In the calculated order, spins are opposed in half of the Cr–Nb pairs at 3.07 Å and in none at 3.64 Å. The real crystal's pattern can be another.", "These values may be far off, even in sign, since it is an insulator whose Nb has 0 of one spin's d orbitals, and none of the other's, over 80% full.", "Spin–orbit coupling is added to the collinear state by second variation. In r²SCAN the spin moments within atomic spheres are Cr ±2.49 and ±2.46; Ta ±0.07; Nb ±0.37 μB. This calculation leaves out the U, so its moments and gap differ from the ground state's. The magnetic atoms are taken to be those of Cr and Nb. Without spin–orbit coupling, and on a rough k-mesh, the gap is about 0.3 eV.", "The easiest direction comes out as c. Spins along [110] cost 0.047 meV per magnetic atom more, and along [1 −1 0], the hardest, 0.054. The barrier between the first two is K = 0.148 MJ/m³. K is less than semilocal functionals usually miss by in an insulator, so which direction is easier isn't settled. The order has less symmetry than the crystal, and these directions are for one of its domains.", "In meV per magnetic atom, the energy along [110] less that along c is made of +0.065 from spin–orbit coupling in second variation and −0.019 from the dipolar fields of every atom's moment, an anion's too (without a sample's shape). Half the change in each element's spin–orbit energy is Cr +0.045, Ta +0.014, Nb +0.011, O −0.002. That splits what two elements cause together equally between them, and would add up to the first part if second order were exact.", "The DFT code's own check of how the spins respond is poor here, so second variation may be far off a self-consistent result.", "The remaining notes are on the crystal's structure and ground state.", "The ground state's band edges weren't searched for again with spin–orbit coupling, so its gap with that may be too wide.", "The crystal has moments on Nb, which has no U, and in our tests on such compounds so narrow a gap in r²SCAN+U was typically a seventh of HSE06's."]}, "run_times": {"this_property": ["r²SCAN single point with force-theorem magnetic anisotropy, 2 runs (36 atoms, 36 k-points, spin-polarised): 2.3 min and 9.3 min (288-point k-mesh for the non-self-consistent bands) on 16 vCPUs (AMD EPYC).", "pymatgen, Ewald sums of magnetic dipoles: 2 s on 4 vCPUs (AMD EPYC).", "Together these used 3.1 vCPU-hours."]}}